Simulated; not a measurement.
{"formula": "Hf3Cu2Zn7", "space_group": "R-3m", "property": "magnetic ground state among collinear orders", "method": {"name": "r²SCAN", "program": "dft", "known_error": "On metals with no moment on V to Ni or in an f shell in our tests, it told rightly whether a magnet has a net moment or is an antiferromagnet in 4 of 7, gave moments to 7 of 18 that have no magnetic order, and made weak magnets' moments several times too large. Its competing phases and elements may have used any of our builds. Put on one zero, their energies agreed within 0.13 meV per atom in nine of ten, but about one magnetic run in fifty ended in another state."}, "notes": ["The moments are spins alone, and a site's is that within a sphere whose radius is about 0.4 of its atom's shortest bond.", "A label such as Hf1 counts that element's sites, in the structure's order.", "The values with spin–orbit coupling rest on a further run, with no atom moved and the spins started along c. All the others leave it out.", "r²SCAN can give a metal moments that are too large, or that the real one lacks, and can choose the wrong order."], "caution": "Some of these results are doubtful; see the notes after them.", "structure": {"cell": {"a": 5.086, "c": 24.414}, "sites": [["Hf", "3a", 0, 0, 0], ["Hf", "6c", 0, 0, 0.1429], ["Cu", "6c", 0, 0, 0.3346], ["Zn", "3b", 0, 0, 0.5], ["Zn", "18h", 0.1639, 0.8361, 0.2513]], "relaxed_in": "r²SCAN", "starting_structure": "a calculated one from the Alexandria database"}, "values": {"magnetic_order": "ferromagnetic", "kind_of_order_is_decided_in_this_method": true, "net_moment_μB_per_formula_unit": 2.1, "magnetisation_T": 0.13, "site_moments_μB": {"Hf1": 0.14, "Hf2": 0.49}, "spin_polarisation_at_fermi_level_percent": -13, "with_spin_orbit": {"sizes_of_spin_moments_μB": {"Hf": {"from": 0.14, "to": 0.5}}, "net_spin_moment_μB_per_formula_unit": 2.2}, "without_it_on_the_same_k_points": {"sizes_of_spin_moments_μB": {"Hf": {"from": 0.15, "to": 0.51}}, "net_spin_moment_μB_per_formula_unit": 2.24}, "list_of_orders": [{"order": "parallel spins", "energy_meV_per_magnetic_atom": 0}, {"order": "spins opposed in none of the Hf2–Hf2 pairs at 3.16 Å and half at 6.98 Å", "energy_meV_per_magnetic_atom": 9.8}, {"order": "spins opposed in none of the Hf2–Hf2 pairs at 3.16 Å and all at 6.98 Å", "energy_meV_per_magnetic_atom": 18.0}, {"order": "spins opposed in 1/3 of the Hf2–Hf2 pairs at 3.16 Å and all at 6.98 Å (0.3 μB on Hf)", "energy_meV_per_magnetic_atom": 37}]}, "ground_state": {"method": "r²SCAN", "program": "dft", "energy_above_hull_meV_per_atom": 28}, "notes_on_the_results": {"notes": ["By their coarse meshes of k-points, the list's energies can be several meV off.", "The polarisation is averaged over about 0.1 eV, and is negative since it favours the minority spin.", "This is the lowest state found from ten collinear starts. The list's distances and energies, per magnetic atom, are from rougher runs with fewer k-points, on the structure relaxed from parallel spins. With the two compared states relaxed and with the full k-points, the best other state of short period (spins opposed in none of the pairs at 3.16 Å and all at 6.98 Å) lies 19.7 meV per magnetic atom higher. An order that turns over less often, as with two layers up and two down, or unevenly, as with one spin in four, lies closer to parallel spins, at +10.5 meV per magnetic atom with the full k-points, but isn't counted as the best other state. The list leaves out further states, from +38 up. The atoms that count as magnetic here are 2/3 of the Hf."]}}